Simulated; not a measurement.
{"formula": "Bi12GeO20", "space_group": "I23", "property": "the elastic constants, and the bulk, shear and Young's moduli", "method": {"name": "small strains, starting from the crystal as relaxed in PBE+D3", "program": "our DFT code", "run_in": "PBE+D3", "as_run": ["Our DFT code strained the relaxed crystal, in PBE+D3."], "in_general": "The cell is strained slightly along each independent direction, its atoms are relaxed, and the elastic constants are read from the stresses, in the ground state's own method and magnetic order. The moduli are Hill's means for a dense polycrystal at 0 K. They say how a perfect crystal gives at first, and nothing of when it yields or breaks. Our DFT code, VASP or ABINIT gives the forces and stresses, and our own scripts fit the constants to them. Outside our DFT code they also relax the atoms, and they correct VASP's stress for its cutoff."}, "notes": ["Our DFT code strained the relaxed crystal, in PBE+D3."], "values": {"bulk_modulus_in_GPa": 59, "shear_modulus_in_GPa": 34, "Young's_modulus_in_GPa": 85}, "structure": {"cell": {"a": 10.178}, "sites": [["Bi", "24f", 0.0149, 0.1754, 0.6808], ["Ge", "2a", 0, 0, 0], ["O", "8c", 0.1015, 0.1015, 0.1015], ["O", "8c", 0.3048, 0.3048, 0.3048], ["O", "24f", 0.0121, 0.367, 0.2468]], "relaxed_in": "PBE+D3", "starting_structure": "a measured one from the Crystallography Open Database"}, "notes_on_the_results": {"notes": ["Elastic constants in GPa (atoms relaxed under strains of about 1%): C₁₁ = 123, C₁₂ = 27.6, C₄₄ = 26.5.", "A polycrystal, by Hill's mean: bulk modulus 59.2 GPa, shear modulus 33.5 GPa, Young's modulus 84.7 GPa, Poisson's ratio 0.26."]}, "run_times": {"this_calculation": ["Our DFT code, PBE+D3 relaxation in a fixed cell for the elastic constants, 3 runs (33 atoms, 32 k-points): from 5 s (1 step) to 61 s (9 steps) on 16 vCPUs (AMD EPYC), summing to 2.1 min."]}}